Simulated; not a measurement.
{"formula": "Mn2PdPt3", "space_group": "Pmc2_1", "property": "plasma frequency and Fermi velocity", "method": {"name": "r²SCAN", "program": "The DFT code and BoltzTraP2 26.3.1", "known_error": "In our tests on 28 metals, its plasma frequencies missed the measured ones by 13% in the median and were mostly too high, most of all in the magnets Fe and FeSn, at 1.7 and 2.6 times the measured."}, "notes": ["BoltzTraP2 interpolated the bands from 3468 irreducible k-points. The sums over the Fermi surface are at 300 K, without spin–orbit coupling. The plasma frequency is Drude's, unscreened. All electrons are taken to have one mean free path λ, which isn't calculated. Correlations that make electrons heavier are left out.", "These are the figures of the magnetic order that is given, and can change much with that order.", "The remaining notes are on the crystal's structure and ground state.", "r²SCAN can give a metal moments that are too large, or that the real one lacks, and can choose the wrong order.", "r²SCAN's large moments on Mn made several metals' volumes over 5% too large in our tests."], "structure": {"cell": {"a": 3.939, "b": 8.23, "c": 5.513}, "sites": [["Mn", "2a", 0, 0.1603, 0], ["Mn", "2b", 0.5, 0.341, 0.2743], ["Pd", "2a", 0, 0.4902, 0.0285], ["Pt", "2a", 0, 0.1715, 0.5043], ["Pt", "2b", 0.5, 0.01, 0.2476], ["Pt", "2b", 0.5, 0.33, 0.7702]], "relaxed_in": "r²SCAN", "starting_structure": "a calculated one from the Alexandria database"}, "values": {"plasma_frequency_eV": 3.36, "rms_fermi_velocity_1e5_m_per_s": 3.91, "resistivity_times_mean_free_path_1e-16_ohm_m2": 18.9, "lowest_plasma_frequency_eV": 2.52, "highest_plasma_frequency_eV": 4.07, "resistivity_times_mean_free_path_along_best_axis_1e-16_ohm_m2": 13.8, "resistivity_times_mean_free_path_along_worst_axis_1e-16_ohm_m2": 30.2, "spin_polarisation_of_current_percent": 11}, "ground_state": {"method": "r²SCAN", "program": "dft", "energy_above_hull_meV_per_atom": 7, "magnetic_order": "ferrimagnetic"}, "notes_on_the_results": {"notes": ["The plasma frequency is 4.07 eV along c, 3.31 along a and 2.52 along b, with a root mean square of 3.36.", "The resistivity times λ is 13.8 × 10⁻¹⁶ Ω m² along c, 19.0 along a and 30.2 along b, with a harmonic mean of 18.9.", "The mean plasma frequency is 2.51 eV for the spin of the positive moments and 2.24 eV for the spin of the negative moments, which add in squares. In these sums the two spins have 0.19 and 0.23 states per eV and atom, with root-mean-square velocities of 4.35 and 3.52 × 10⁵ m/s. With one relaxation time, the current's spin polarisation is 11%, in favour of the spin of the positive moments.", "The remaining notes are on the crystal's structure and ground state.", "Its opposed Mn moments are equal, as in an antiferromagnet, and it counts as ferrimagnetic only because no symmetry relates their sites."]}, "run_times": {"this_property": ["r²SCAN single point with band energies, 19 runs (12 atoms, 500 k-points, spin-polarised): from 29 s (bands at 84 k-points) to 2.9 min (bands at 320 k-points) on 16 vCPUs, summing to 33 min.", "BoltzTraP2, band interpolation and Boltzmann transport, 4 runs (12 atoms, 16 bands): from 9 s (84 irreducible k-points) to 25 s (1,296 irreducible k-points) on 4 vCPUs (AMD EPYC), summing to 59 s.", "BoltzTraP2, band interpolation and Boltzmann transport (12 atoms, 16 bands, 3,468 irreducible k-points): 46 s on 32 vCPUs (Intel Xeon).", "Together these used 9.2 vCPU-hours."]}}